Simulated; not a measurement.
{"material": "amorphous Sb₅₆Te₄₄", "family": "selector and phase-change alloys", "design": {"base": "Te", "second": "Sb", "second_percent": 56, "third": null, "third_percent": 0, "fourth": null, "fourth_percent": 0}, "nominal_atomic_percent": {"Sb": 56.0, "Te": 44.0}, "method": "One cell of this glass, which learned potentials quenched from the melt and DFT then relaxed. One cell's values scatter about the glass's. The melts were cooled under a load, which was chosen to bring six trial glasses near their measured densities. So fast a quench leaves more disorder than a real glass has, and the composition may really crystallise or unmix. VASP then calculated the cells in r²SCAN+rVV10 at one k-point, without spin. A cell counts as relaxed if no force is over 0.15 eV/Å. A learned potential proposes how the ions follow a strain or a field, and directions in which it slides are pinned. That can leave one cell's modulus a fifth too high. The moduli are Voigt's averages, an upper bound. Neighbours are counted within 0.4 Å of the sum of their covalent radii but not across four-membered rings, and their means are over the atoms. The mean bond length averages each kind of bond's median. The formation energy is from the elements' crystals and molecules, whose runs had their own cutoff and k-meshes, with no correction. The electrons' responses are plain r²SCAN's. The spectrum is of independent electrons on a finer mesh, with the empty bands raised by HSE06's shift. Tauc's line is fitted where α is 100,000 to 400,000 per cm. The index is at 1550 nm, from that spectrum alone. The index leaves out the defects' absorption, below the Tauc gap or under 0.25 eV in r²SCAN. A nearly gapless cell's index can be a fifth from the others'.", "check_against_measurements": {"summary": "Against measurements on chalcogenide films and glasses, this method's mean error, and its root-mean-square error in a change, were: density 3% low and 4% (32 cases, and 1 with no value); Young's modulus 14% low and 20% (32 cases); index 7% high and 11% (18 cases); dielectric constant κ 4% high and 24% (8 cases, and 2 with no value); Tauc gap 22% low and 29% (27 cases). Over amorphous materials of all sorts, they were 1% high and 2% for 50 bond lengths, and 1% high and 13% for 53 coordination numbers. Between like materials the Tauc gap did no better than predicting no change. There were too few cases to judge dielectric constant κ. No formation energy or thermal conductivity was compared.", "properties": {"density": {"bar": "met", "least_change_taken_as_resolved": "10%"}, "Young's modulus": {"bar": "missed, with an error in a change of 20%, against a bar of 13% and 44% for predicting no change", "least_change_taken_as_resolved": "22%"}, "refractive index": {"bar": "missed, with an error in a change of 11%, against a bar of 3.5% and 22% for predicting no change", "least_change_taken_as_resolved": "13%"}, "mean bond length": {"bar": "missed, with an error in a change of 2.7% among films, against a bar of 2% and 22% for predicting no change", "least_change_taken_as_resolved": "4%"}, "mean coordination number": {"bar": "missed, with an error in a change of 13% (15% among films), against a bar of 10% and 69% for predicting no change", "least_change_taken_as_resolved": "17%"}}, "failed": {"Tauc gap, between like materials": "an error in a change of 29%, against a bar of 9% and 24% for predicting no change"}}, "atoms_in_the_cell": {"Sb": 56, "Te": 44}, "density_g_per_cm3": 6.032, "youngs_modulus_gpa": 24.911, "mean_coordination": 2.82, "mean_bond_length_angstrom": 2.916, "formation_energy_ev_per_atom": 0.039, "refractive_index": 5.862, "tauc_gap_ev": 0.341, "bulk_modulus_gpa": 19.433, "shear_modulus_gpa": 9.683, "hse06_gap_between_levels_at_gamma_ev": 0.527, "failures": ["It gave no response to a field. Its Born charges missed their sum rule by over 0.1 e an atom, as a stalled run's can, and it is left out."], "structure_from_the_learned_potential": {"cubic_cell_side_angstrom": 14.943, "positions_angstrom": {"Sb": [[12.461, 9.427, 5.495], [7.839, 0.912, 10.552], [5.842, 0.649, 4.0], [10.565, 2.116, 13.024], [2.443, 5.601, 8.489], [12.247, 14.605, 3.964], [14.718, 4.647, 4.696], [14.667, 1.461, 13.195], [0.722, 4.798, 0.926], [11.311, 5.925, 6.961], [8.7, 5.787, 1.274], [4.971, 4.19, 1.361], [1.356, 10.942, 4.133], [8.89, 4.268, 6.712], [6.51, 2.139, 8.261], [2.243, 10.38, 14.852], [4.761, 8.294, 8.715], [8.386, 8.71, 6.273], [8.206, 13.104, 13.732], [3.337, 11.716, 10.786], [11.586, 11.151, 3.318], [0.917, 9.87, 8.111], [13.666, 7.495, 13.872], [10.929, 8.744, 1.94], [4.308, 0.827, 12.543], [8.279, 6.901, 10.314], [4.339, 0.271, 8.389], [2.004, 3.513, 3.309], [5.288, 11.751, 6.678], [12.175, 1.848, 1.999], [11.009, 9.954, 12.172], [8.463, 10.106, 13.657], [8.124, 8.737, 1.327], [11.298, 4.223, 0.022], [8.856, 13.566, 9.058], [6.846, 5.999, 8.003], [10.022, 1.234, 5.037], [2.032, 14.581, 2.574], [1.399, 14.492, 5.399], [0.784, 12.492, 11.972], [1.549, 7.499, 14.684], [9.528, 12.341, 5.057], [0.144, 14.205, 9.67], [8.111, 13.916, 2.663], [3.261, 1.689, 5.999], [11.86, 5.615, 10.988], [3.461, 7.091, 2.397], [12.689, 12.515, 9.044], [9.997, 2.72, 8.904], [1.601, 6.946, 4.744], [6.93, 4.679, 14.206], [10.812, 7.706, 9.257], [3.188, 6.159, 12.694], [14.318, 7.206, 10.932], [6.308, 8.837, 12.149], [5.649, 7.032, 4.391]], "Te": [[3.743, 9.164, 6.202], [7.082, 14.222, 6.781], [6.218, 12.906, 0.779], [5.863, 13.784, 11.124], [8.069, 1.492, 14.135], [14.138, 11.609, 6.282], [7.091, 4.709, 3.436], [13.339, 5.785, 2.338], [4.046, 5.098, 5.637], [13.964, 1.078, 5.701], [14.874, 7.103, 7.623], [11.348, 3.627, 4.355], [13.303, 1.178, 10.73], [4.387, 13.136, 4.022], [4.97, 1.365, 1.354], [9.909, 7.338, 4.313], [2.419, 14.133, 13.842], [10.202, 12.792, 0.816], [10.357, 10.551, 7.332], [2.63, 12.522, 8.059], [1.051, 4.858, 10.97], [14.037, 10.271, 10.324], [9.06, 1.651, 2.277], [7.238, 10.665, 4.52], [5.523, 7.264, 14.429], [0.156, 12.52, 2.121], [14.71, 8.755, 3.257], [13.743, 4.192, 13.454], [12.618, 3.909, 8.574], [3.707, 9.936, 2.308], [11.066, 14.764, 7.797], [12.789, 10.2, 14.376], [0.239, 1.821, 1.659], [10.519, 6.724, 13.475], [6.625, 10.393, 9.059], [3.034, 3.658, 14.016], [2.662, 1.566, 10.36], [1.222, 3.231, 7.429], [5.198, 4.339, 9.67], [8.88, 4.208, 11.111], [11.059, 12.773, 11.485], [12.421, 0.144, 14.421], [2.569, 8.922, 10.541], [4.661, 10.92, 13.477]]}}, "structure_relaxed_by_dft": {"cubic_cell_side_angstrom": 15.07, "positions_angstrom": {"Sb": [[12.584, 9.425, 5.429], [7.825, 0.846, 10.537], [5.853, 0.606, 4.005], [10.766, 2.025, 13.219], [2.401, 5.638, 8.496], [12.266, 14.8, 4.182], [14.953, 4.768, 4.75], [14.786, 1.504, 13.455], [0.772, 4.808, 0.989], [11.301, 5.957, 7.091], [8.734, 5.854, 1.352], [4.966, 4.213, 1.367], [1.265, 11.089, 4.075], [8.89, 4.25, 6.93], [6.536, 1.987, 8.21], [2.277, 10.295, 14.651], [4.837, 8.466, 8.766], [8.438, 8.786, 6.301], [8.278, 13.409, 13.821], [3.496, 11.795, 10.768], [11.727, 11.148, 3.261], [0.887, 9.966, 8.178], [13.843, 7.525, 13.92], [11.057, 8.735, 1.875], [4.498, 0.901, 12.661], [8.273, 6.745, 10.54], [4.244, 0.236, 8.443], [2.093, 3.563, 3.365], [5.35, 11.973, 6.71], [12.198, 1.914, 2.187], [11.056, 10.047, 12.201], [8.525, 10.236, 13.719], [8.264, 8.877, 1.245], [11.358, 4.244, 0.08], [9.006, 13.667, 9.067], [6.865, 5.961, 8.168], [10.063, 1.376, 5.207], [2.03, 14.754, 2.637], [1.338, 14.663, 5.472], [1.022, 12.714, 12.108], [1.632, 7.462, 14.594], [9.675, 12.395, 5.01], [0.183, 14.375, 9.793], [8.178, 14.029, 2.704], [3.2, 1.75, 6.104], [11.924, 5.657, 11.124], [3.498, 7.202, 2.421], [12.881, 12.625, 9.198], [10.059, 2.71, 9.101], [1.632, 7.133, 4.796], [6.972, 4.809, 14.366], [10.756, 7.693, 9.439], [3.192, 6.051, 12.59], [14.382, 7.257, 10.99], [6.466, 8.85, 12.134], [5.618, 7.25, 4.456]], "Te": [[3.764, 9.344, 6.294], [7.323, 14.293, 6.735], [6.32, 13.025, 0.783], [5.899, 13.861, 11.287], [8.275, 1.334, 14.295], [14.247, 11.614, 6.301], [7.067, 4.882, 3.515], [13.529, 5.793, 2.392], [4.044, 5.257, 5.698], [14.07, 1.136, 5.801], [15.028, 7.164, 7.616], [11.485, 3.731, 4.47], [13.512, 1.225, 10.935], [4.393, 13.249, 3.942], [5.121, 1.389, 1.318], [9.976, 7.436, 4.346], [2.57, 14.349, 13.951], [10.245, 12.985, 0.772], [10.449, 10.612, 7.316], [2.548, 12.603, 8.139], [0.93, 4.862, 11.04], [14.253, 10.429, 10.492], [9.145, 1.673, 2.447], [7.329, 10.759, 4.574], [5.555, 7.275, 14.354], [0.146, 12.713, 2.065], [14.78, 8.848, 3.243], [13.806, 4.199, 13.623], [12.654, 3.953, 8.642], [3.558, 10.021, 2.167], [11.242, 14.982, 7.995], [12.777, 10.186, 14.48], [0.203, 1.922, 1.815], [10.653, 6.69, 13.671], [6.623, 10.638, 9.118], [3.05, 3.624, 14.097], [2.802, 1.604, 10.476], [1.18, 3.279, 7.523], [5.158, 4.195, 9.65], [8.876, 4.122, 11.37], [11.204, 12.868, 11.588], [12.535, 0.131, 14.666], [2.631, 8.977, 10.566], [4.792, 10.906, 13.526]]}}, "run_times": ["melt and quench on a learned NEP in LAMMPS, and an anneal on PET-MAD-S 1.6, 6 runs (100 atoms): 803 to 1,059 s each on 4 vCPUs (Intel Xeon).", "r²SCAN+rVV10 relaxation in VASP, 6 runs (100 atoms): 669 to 1,993 s each on 16 vCPUs (AMD EPYC).", "r²SCAN response to a field in VASP, with no result, 2 runs: 151 to 11,154 s each on 16 vCPUs (AMD EPYC).", "r²SCAN+rVV10 elastic constants in VASP, 6 runs (100 atoms): 903 to 1,572 s each on 16 vCPUs (AMD EPYC, Intel Xeon).", "HSE06 levels in VASP, 4 runs (100 atoms): 135 to 190 s each on 16 vCPUs (AMD EPYC, Intel Xeon).", "r²SCAN optical spectrum in VASP, 4 runs (100 atoms): 480 to 791 s each on 16 vCPUs (AMD EPYC, Intel Xeon).", "r²SCAN response to a field in VASP, 2 runs (100 atoms): 4,506 to 9,052 s each on 16 vCPUs (AMD EPYC).", "r²SCAN+rVV10 force constants in VASP (100 atoms): 1,044 s on 16 vCPUs (AMD EPYC)."]}